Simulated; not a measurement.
{"formula": "C5H6LiN3O3", "space_group": "P2_1/c", "property": "Bader charges", "method": {"name": "r²SCAN+rVV10, with Bader's analysis of the density", "program": "our DFT code", "known_error": "In our tests on over 100 crystals, our DFT code's and VASP's mean charges of an element differed by 0.01 e in the median, and by about 0.3 e at most, in perchlorates, where our DFT code's match a calculation with all the electrons."}, "notes": ["Sites are numbered by element in the order of the structure's list, and are given only where an element's atoms differ by 0.05 e or more.", "A Bader charge is not an oxidation state: in a salt it's usually smaller, and in an alloy it also counts how the atoms share the space.", "Our own script averages the atoms' charges, and gives any maximum of the density on a bond between two like atoms of a non-metal or metalloid to those atoms.", "The remaining notes are on the crystal's structure and ground state.", "The gap in r²SCAN+rVV10 is typically 20 to 30% too narrow, by our tests."], "structure": {"cell": {"a": 14.225, "b": 3.459, "c": 13.005, "beta": 106.45}, "sites": [["Li", "4e", 0.0669, 0.105, 0.4407], ["C", "4e", 0.1624, 0.6446, 0.1479], ["C", "4e", 0.2465, 0.5359, 0.1052], ["C", "4e", 0.2907, 0.2113, 0.4618], ["C", "4e", 0.3475, 0.5777, 0.1635], ["C", "4e", 0.3886, 0.1737, 0.5189], ["O", "4e", 0.0604, 0.5936, 0.3522], ["O", "4e", 0.078, 0.5733, 0.088], ["O", "4e", 0.1805, 0.7022, 0.7397], ["N", "4e", 0.2211, 0.1068, 0.5065], ["N", "4e", 0.376, 0.7194, 0.2635], ["N", "4e", 0.4176, 0.033, 0.618], ["H", "4e", -0.0077, 0.6268, 0.3123], ["H", "4e", 0.1014, 0.6681, 0.3046], ["H", "4e", 0.2676, 0.1725, 0.8812], ["H", "4e", 0.3218, 0.6691, 0.791], ["H", "4e", 0.4455, 0.2605, 0.4827], ["H", "4e", 0.4472, 0.8021, 0.2964]], "relaxed_in": "r²SCAN+rVV10", "starting_structure": "a measured one from the Crystallography Open Database"}, "values": {"mean_charges_e": {"Li": 0.91, "C": 0.91, "O": -1.3, "N": -1.31, "H": 0.4}, "charges_of_unlike_sites_e": {"C1": 1.75, "C2": 0.58, "C3": 0.54, "C4": 1.12, "C5": 0.55, "O1": -1.28, "O2": -1.33, "O3": -1.27, "H1": 0.6, "H2": 0.64, "H3": 0.1, "H4": 0.48, "H5": 0.07, "H6": 0.49}, "mean_basin_volumes_Å3": {"Li": 3.1, "C": 7.3, "O": 16.1, "N": 14.9, "H": 3.5}}, "ground_state": {"method": "r²SCAN+rVV10", "program": "our DFT code", "energy_above_hull_meV_per_atom": 141, "magnetic_order": "none"}, "notes_on_the_results": {"notes": ["The remaining notes are on the crystal's structure and ground state.", "Its volume ends 6% smaller than in the measured structure from which it began. The calculation leaves out thermal and zero-point expansion."]}, "run_times": {"this_property": ["Our DFT code, r²SCAN+rVV10 single point with Bader charges (72 atoms, 72 k-points): 45 s on 16 vCPUs (AMD EPYC)."]}}